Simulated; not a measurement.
{"material": "amorphous SiO₂/largely crystalline HfO₂ with an oxide layer of 50% Ba and 50% Li", "family": "dipole layers between amorphous silica and largely crystalline hafnia", "design": {"dopant": "Li", "codopant": "Ba", "share": 50}, "added_cations_1e14_per_cm2": {"Ba": 3.63, "Li": 3.63}, "method": "Learned potentials made this structure. NEP89 quenched the two films, and PET-MAD relaxed them, and then, with every mass set to 25 u, melted the middle of the stack at 5000 K, held it at 3200 K for 4.5 ps, cooled it to 1400 K in 9 ps and then to 100 K, and relaxed it. r²SCAN at 500 eV (PAW, Γ point, dipole correction) then relaxed it for up to 12 steps, towards 0.12 eV/Å. Atoms tagged 0 stayed where the potentials put them, and those tagged 2 moved as one body. The undoped stacks' and crystalline oxides' values were calculated beforehand in the DFT code, with the same PAW files. A threshold shift is the vacuum step of a blank, which is the same stack with a layer of HfO₂, less this stack's.", "check_against_measurements": "This method missed its check: for six elements, differences between mean shifts were 0.32 V off, where 0.25 was allowed and predicting no change gives 0.44. That supports a large change's direction, and not its size. The other quantities are unchecked. No measured shift was compared for Ba. No measured shift was compared for Li.", "limits": "There is no silicon channel, gate metal or fixed charge, and the layer was put at the interface by hand. The potentials have no explicit long-range electrostatics. PET-MAD's energies favour large dipoles more than r²SCAN's do, so it probably exaggerates differences between layers. The slab's free faces can set its gap. The melt's height is fixed by an assumed volume for each oxide, which the added thickness mostly repeats.", "note": "This is one small glass. Its step scatters from glass to glass by 0.6 to 1.2 V, depending on the layer, so only the mean of many is a prediction. A state's shares are as the DFT code divides it among the atoms, and another division would give other shares.", "zero_of_the_shifts": "The blank only adds HfO₂ to HfO₂, which should shift nothing, yet its vacuum step lies 0.26 ± 0.05 V from that of the stack with no layer, for an unknown cause. So the zero of these shifts is unsure by about that much, and those from the blank were mostly more negative than the measured ones.", "threshold_shift_of_all_cells_V": {"mean": -1.158, "standard_error": 0.077, "cells": 126, "mean_from_the_stack_with_no_layer": -0.893}, "r2SCAN": {"vacuum_step_hafnia_less_silica_eV": -0.774, "slab_gap_eV": 3.786, "highest_filled_state_shares": {"Si": 0.06, "O": 0.92, "Hf": 0.0, "Ba": 0.0, "Li": 0.01}, "lowest_empty_state_shares": {"Si": 0.0, "O": 0.41, "Hf": 0.59, "Ba": 0.0, "Li": 0.0}, "threshold_shift_V": -0.734, "largest_force_left_eV_per_angstrom": 0.172, "dopants": {"Ba": {"effective_coordination_number": 6.32, "oxygen_bond_angstrom": 2.798, "share_of_its_oxygens_on_Si": 0.78, "share_of_its_oxygens_on_Hf": 0.39}, "Li": {"effective_coordination_number": 3.1, "oxygen_bond_angstrom": 1.973, "share_of_its_oxygens_on_Si": 0.58, "share_of_its_oxygens_on_Hf": 0.5}}, "Si_O_Si_bridges": 38, "oxygens_on_one_Si": 19, "O_O_bonds": 0}, "structure_from_the_learned_potentials": {"cell_angstrom": [10.5, 10.5, 29.0], "elements": "Si O O O O O O Si O Si O O Si O Si Si O O O O O O O Si O Si Si Si O Si O O Si O Si O O O Si Si O O O O O O Si Si O O O O O O Si Si O O O O O Si Si O O O O Si O Si O Si O Hf Hf O Hf Hf Hf O O Hf Hf O O Hf Hf O Hf O O O O O O O Hf O Hf Hf O O O Hf O O O O O O Hf O O Hf O O O Hf O O O Hf O O O Hf O Hf O O O O O O O Hf Hf O Hf Hf O O O O Ba Ba O O Ba O Li O Ba Li O O Li Li", "tags": "00010101010100010110011010101001110000010110100111100011001011001011111012222121222122121121212221111221221122111111122222211221112121211221211111111111111111", "positions_angstrom": [[4.192, 7.309, 6.491], [10.113, 2.678, 7.167], [5.676, 0.878, 5.369], [4.896, 5.927, 10.066], [7.445, 2.252, 6.875], [5.658, 3.307, 10.791], [2.158, 2.069, 6.646], [6.601, 3.793, 16.213], [2.629, 6.923, 6.264], [10.322, 1.156, 11.943], [1.363, 6.406, 8.592], [0.091, 6.912, 10.958], [7.486, 5.762, 8.826], [6.693, 7.176, 8.713], [5.198, 10.013, 6.188], [8.106, 0.387, 9.965], [8.448, 8.192, 6.625], [7.418, 5.324, 10.375], [7.162, 6.99, 13.881], [10.499, 6.681, 6.224], [5.989, 3.708, 5.502], [2.987, 2.718, 11.103], [0.449, 7.622, 16.466], [3.377, 1.341, 7.442], [9.422, 5.811, 15.244], [1.363, 6.176, 6.964], [10.146, 10.149, 14.62], [5.959, 2.256, 6.252], [6.366, 9.506, 12.613], [1.162, 3.162, 7.328], [6.44, 9.789, 7.21], [10.003, 1.844, 17.98], [1.266, 7.182, 9.989], [9.017, 0.303, 11.294], [8.837, 1.728, 7.472], [5.156, 6.067, 6.132], [8.263, 9.516, 9.028], [6.666, 4.734, 7.872], [5.213, 7.354, 9.33], [9.57, 4.489, 16.166], [4.788, 8.552, 5.585], [4.207, 0.208, 11.461], [5.746, 5.252, 12.449], [4.737, 2.256, 7.352], [6.536, 0.432, 10.345], [1.644, 3.34, 8.883], [6.424, 5.077, 6.278], [5.587, 9.925, 11.3], [4.623, 6.519, 14.406], [0.34, 3.586, 15.785], [10.192, 2.538, 12.643], [8.926, 6.031, 8.142], [8.643, 1.626, 9.08], [3.774, 10.405, 6.858], [2.426, 0.246, 16.198], [6.032, 5.889, 13.908], [4.245, 7.67, 8.089], [7.83, 5.786, 5.777], [5.268, 8.589, 10.357], [1.404, 4.589, 6.641], [9.792, 8.505, 14.393], [9.577, 7.405, 15.658], [8.938, 6.659, 6.632], [8.978, 0.225, 6.86], [3.558, 10.389, 15.15], [2.813, 1.052, 8.939], [2.377, 8.188, 10.425], [2.021, 2.163, 10.012], [0.854, 1.183, 10.634], [5.87, 4.844, 10.895], [6.408, 4.589, 14.832], [8.029, 9.513, 7.418], [4.448, 1.448, 18.694], [9.564, 1.561, 23.204], [4.316, 9.394, 22.103], [0.818, 7.956, 23.627], [6.065, 1.559, 23.204], [0.904, 3.161, 17.865], [9.564, 6.81, 23.203], [4.309, 9.621, 19.86], [2.566, 8.278, 21.81], [7.814, 9.397, 22.106], [2.566, 6.807, 23.2], [7.634, 6.749, 19.675], [0.812, 5.515, 23.57], [0.815, 4.144, 22.101], [0.637, 8.617, 18.194], [7.81, 5.517, 23.576], [2.674, 0.497, 19.53], [5.904, 2.33, 16.273], [7.816, 2.71, 23.63], [0.991, 9.824, 19.884], [6.066, 3.03, 21.815], [6.731, 10.073, 17.614], [7.816, 7.959, 23.631], [4.315, 7.956, 23.629], [7.814, 4.147, 22.104], [3.823, 3.798, 15.467], [7.834, 8.349, 18.409], [6.172, 0.474, 19.42], [9.395, 9.829, 17.946], [2.565, 3.027, 21.809], [4.313, 2.706, 23.629], [4.03, 8.095, 18.367], [7.81, 0.268, 23.579], [9.553, 0.308, 21.619], [7.474, 1.742, 18.841], [4.32, 6.691, 19.756], [0.818, 2.706, 23.628], [2.561, 0.303, 21.618], [2.673, 5.455, 19.545], [7.582, 9.564, 20.025], [2.089, 7.308, 18.889], [3.158, 5.705, 15.587], [3.543, 7.399, 16.608], [2.512, 9.862, 17.672], [8.87, 0.394, 15.246], [0.816, 9.394, 22.102], [9.564, 8.282, 21.815], [6.06, 0.307, 21.619], [0.812, 0.265, 23.571], [4.315, 4.145, 22.102], [2.562, 5.553, 21.617], [7.752, 4.346, 19.963], [9.911, 4.799, 17.739], [6.066, 6.808, 23.203], [6.059, 5.556, 21.617], [6.024, 5.575, 19.401], [1.849, 2.215, 19.327], [9.783, 7.439, 18.976], [4.316, 0.265, 23.574], [5.934, 7.494, 18.05], [6.066, 8.281, 21.815], [2.424, 1.812, 16.756], [9.553, 5.557, 21.618], [9.331, 5.551, 19.574], [4.156, 2.976, 17.306], [9.565, 3.032, 21.815], [2.565, 1.558, 23.202], [8.405, 0.95, 17.226], [4.315, 5.514, 23.573], [0.223, 10.488, 13.109], [4.333, 4.238, 19.91], [0.779, 4.591, 19.868], [8.392, 7.872, 11.942], [4.419, 2.432, 13.172], [2.675, 4.516, 17.677], [8.216, 3.551, 16.298], [5.993, 8.975, 15.178], [1.854, 6.033, 14.274], [9.82, 0.572, 19.73], [0.934, 10.318, 15.627], [2.276, 8.24, 13.257], [4.717, 1.9, 10.241], [5.846, 4.506, 17.522], [8.247, 7.792, 16.466], [3.119, 9.877, 10.1], [0.476, 3.66, 13.829]]}, "structure_after_r2SCAN": {"cell_angstrom": [10.5, 10.5, 29.0], "elements": "Si O O O O O O Si O Si O O Si O Si Si O O O O O O O Si O Si Si Si O Si O O Si O Si O O O Si Si O O O O O O Si Si O O O O O O Si Si O O O O O Si Si O O O O Si O Si O Si O Hf Hf O Hf Hf Hf O O Hf Hf O O Hf Hf O Hf O O O O O O O Hf O Hf Hf O O O Hf O O O O O O Hf O O Hf O O O Hf O O O Hf O O O Hf O Hf O O O O O O O Hf Hf O Hf Hf O O O O Ba Ba O O Ba O Li O Ba Li O O Li Li", "tags": "00010101010100010110011010101001110000010110100111100011001011001011111012222121222122121121212221111221221122111111122222211221112121211221211111111111111111", "positions_angstrom": [[4.192, 7.309, 6.491], [10.113, 2.678, 7.167], [5.676, 0.878, 5.369], [4.862, 5.936, 10.049], [7.445, 2.252, 6.875], [5.618, 3.231, 10.222], [2.158, 2.069, 6.646], [6.603, 3.586, 15.948], [2.629, 6.923, 6.264], [10.344, 1.16, 11.849], [1.363, 6.406, 8.592], [0.174, 6.846, 11.013], [7.486, 5.762, 8.826], [6.693, 7.176, 8.713], [5.198, 10.013, 6.188], [8.085, 0.401, 9.956], [8.448, 8.192, 6.625], [7.372, 5.295, 10.36], [7.088, 6.76, 13.396], [10.499, 6.681, 6.224], [5.989, 3.708, 5.502], [2.941, 2.679, 11.14], [0.474, 7.381, 16.067], [3.377, 1.341, 7.442], [9.403, 5.615, 14.817], [1.363, 6.176, 6.964], [10.164, 10.004, 14.366], [5.959, 2.256, 6.252], [6.391, 9.545, 12.563], [1.162, 3.162, 7.328], [6.44, 9.789, 7.21], [10.087, 1.684, 17.664], [1.302, 7.148, 10.002], [8.996, 0.323, 11.28], [8.837, 1.728, 7.472], [5.156, 6.067, 6.132], [8.263, 9.516, 9.028], [6.666, 4.734, 7.872], [5.213, 7.354, 9.33], [9.549, 4.299, 15.758], [4.788, 8.552, 5.585], [4.183, 0.171, 11.402], [5.584, 4.76, 12.299], [4.737, 2.256, 7.352], [6.513, 0.421, 10.3], [1.644, 3.34, 8.883], [6.424, 5.077, 6.278], [5.579, 9.92, 11.261], [4.644, 6.314, 14.16], [0.341, 3.419, 15.396], [10.252, 2.574, 12.485], [8.926, 6.031, 8.142], [8.643, 1.626, 9.08], [3.774, 10.405, 6.858], [2.445, 0.135, 15.836], [6.005, 5.629, 13.606], [4.245, 7.67, 8.089], [7.83, 5.786, 5.777], [5.31, 8.554, 10.375], [1.404, 4.589, 6.641], [9.808, 8.371, 14.056], [9.591, 7.201, 15.269], [8.938, 6.659, 6.632], [8.978, 0.225, 6.86], [3.492, 10.23, 14.714], [2.813, 1.052, 8.939], [2.386, 8.194, 10.393], [2.01, 2.164, 9.999], [0.851, 1.124, 10.524], [5.792, 4.693, 10.692], [6.519, 4.449, 14.608], [8.029, 9.513, 7.418], [4.556, 1.259, 18.362], [9.571, 1.443, 22.789], [4.323, 9.276, 21.688], [0.825, 7.837, 23.212], [6.072, 1.441, 22.789], [0.926, 3.024, 17.385], [9.571, 6.692, 22.788], [4.293, 9.493, 19.486], [2.573, 8.159, 21.395], [7.821, 9.279, 21.691], [2.573, 6.689, 22.785], [7.69, 6.654, 19.27], [0.819, 5.396, 23.154], [0.822, 4.025, 21.686], [0.645, 8.555, 17.72], [7.817, 5.399, 23.161], [2.725, 0.401, 19.135], [5.949, 2.125, 16.097], [7.823, 2.591, 23.215], [1.006, 9.772, 19.429], [6.073, 2.911, 21.4], [6.804, 9.979, 17.224], [7.824, 7.84, 23.216], [4.322, 7.837, 23.214], [7.821, 4.029, 21.689], [4.014, 3.728, 15.398], [7.892, 8.237, 17.998], [6.247, 0.329, 19.042], [9.408, 9.715, 17.529], [2.572, 2.909, 21.394], [4.32, 2.588, 23.214], [4.027, 7.991, 18.002], [7.817, 0.15, 23.164], [9.56, 0.19, 21.204], [7.593, 1.587, 18.584], [4.313, 6.556, 19.365], [0.825, 2.587, 23.213], [2.568, 0.185, 21.203], [2.612, 5.401, 19.129], [7.636, 9.41, 19.632], [2.087, 7.247, 18.515], [3.155, 5.527, 15.344], [3.51, 7.349, 16.22], [2.62, 9.777, 17.303], [8.896, 0.282, 14.929], [0.823, 9.275, 21.687], [9.571, 8.164, 21.4], [6.068, 0.188, 21.204], [0.819, 0.146, 23.156], [4.322, 4.026, 21.686], [2.569, 5.435, 21.202], [7.774, 4.258, 19.559], [9.891, 4.673, 17.317], [6.072, 6.689, 22.788], [6.066, 5.438, 21.202], [6.067, 5.529, 19.005], [2.256, 2.258, 18.703], [9.841, 7.338, 18.547], [4.323, 0.146, 23.159], [5.941, 7.402, 17.684], [6.073, 8.162, 21.4], [2.434, 1.709, 16.267], [9.56, 5.439, 21.203], [9.36, 5.437, 19.155], [4.146, 2.956, 17.322], [9.572, 2.913, 21.4], [2.572, 1.44, 22.786], [8.398, 0.917, 16.855], [4.322, 5.395, 23.158], [0.331, 10.468, 12.944], [4.303, 4.08, 19.325], [0.775, 4.442, 19.483], [8.357, 7.836, 11.643], [4.308, 2.187, 13.263], [2.558, 4.538, 17.27], [8.242, 3.288, 15.974], [5.939, 8.691, 14.912], [1.882, 5.623, 13.95], [9.749, 0.368, 19.31], [0.923, 10.055, 15.445], [2.266, 8.059, 13.178], [4.619, 1.797, 10.212], [5.959, 4.38, 17.253], [8.259, 7.586, 16.073], [2.936, 9.959, 10.169], [0.655, 3.971, 13.402]]}, "run_times": ["melt and quench of 2 cells with the learned potential PET-MAD, 64 runs (158 atoms): 1,966 to 4,964 s each on 4 vCPUs (AMD EPYC, Intel Xeon).", "r²SCAN relaxation, 126 runs (158 atoms): 101 to 1,729 s each on 16 vCPUs (AMD EPYC, Intel Xeon).", "HSE06 single point, 4 runs (158 atoms): 410 to 620 s each on 16 vCPUs (AMD EPYC)."]}